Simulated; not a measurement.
{"formula": "NaMn5Cl12", "space_group": "C2/m", "property": "effective masses", "method": {"name": "r²SCAN+U+rVV10 without spin–orbit coupling or phonons, as the bare bands' conductivity masses, averaged over each edge's carriers at 300 K", "program": "The DFT code and BoltzTraP2 26.3.1"}, "notes": ["The layers lie in the ab plane.", "A carrier's mass is the harmonic mean over directions.", "The distance to the next band is the least at one k-point, among the states within 0.1 eV of the edge.", "The masses are averaged over magnetic domains.", "A density-of-states mass is that of one band with both spins which would hold as many carriers.", "The moments are held in their order, which a real crystal may have lost at 300 K. Another order, even of nearly the same energy, can halve or double a heavy mass.", "Values are capped at 50 mₑ. A heavier mass is only rough, and the interpolation's noise can make it far too light.", "The calculated cell is nearly 3 copies of a smaller one. That folds the bands, so the next band can be the same one, brought from another wavevector.", "These masses can depend strongly on the U, and with the same U two codes differed by a quarter in one of our tests. Real carriers in such a crystal may hop as small polarons, which are left out.", "The remaining notes are on the crystal's structure and ground state.", "In our tests on five chlorides and bromides, the gap in r²SCAN with a U was up to 1.5 eV too narrow.", "r²SCAN+U+rVV10 can choose the wrong magnetic order, or give one to a crystal that really has none."], "caution": "Some of these results are doubtful; see the notes after them.", "values": {"electron_mass_mₑ": 5.5, "electron_masses_by_direction_mₑ": {"along a": 2.6, "along b": 6.5, "normal to the ab plane": "over 50"}, "electron_mass_within_layers_mₑ": 3.8, "electron_density_of_states_mass_mₑ": 5.2, "effective_density_of_conduction_states_at_300_K_per_cm3": 3e+20, "distance_to_the_next_conduction_band_of_its_spin_eV": 4.53, "distance_to_the_conduction_bottom_of_the_other_spin_eV": 3.5, "hole_mass_mₑ": 14, "hole_masses_by_direction_mₑ": {"at 12° from c": 7.9, "along b": 16, "at 12° from the normal to the bc plane": 30}, "hole_mass_within_layers_mₑ": 18, "hole_density_of_states_mass_mₑ": 8.1, "effective_density_of_valence_states_at_300_K_per_cm3": 5.8e+20, "distance_to_the_next_valence_band_of_its_spin_eV": 0.06, "distance_to_the_valence_top_of_the_other_spin_eV": 1.03}, "structure": {"cell": {"a": 6.383, "b": 11.152, "c": 11.777, "beta": 80.23}, "sites": [["Na", "2a", 0, 0, 0], ["Mn", "2d", 0, 0.5, 0.5], ["Mn", "4g", 0, 0.3349, 0], ["Mn", "4h", 0, 0.1664, 0.5], ["Cl", "4i", 0.1283, 0, 0.6204], ["Cl", "4i", 0.3224, 0, 0.1223], ["Cl", "8j", 0.1292, 0.3334, 0.6189], ["Cl", "8j", 0.227, 0.1807, 0.8805]], "relaxed_in": "r²SCAN+U+rVV10 (U = 1.7 eV on Mn)", "starting_structure": "a calculated one from the Alexandria database"}, "ground_state": {"method": "r²SCAN+U+rVV10", "program": "dft", "energy_above_hull_meV_per_atom": 10, "magnetic_order": "ferromagnetic", "kind_of_order_is_decided_in_this_method": false}, "notes_on_the_results": {"notes": ["Electrons: 2.64 mₑ along a, 6.54 along b and 55 normal to the ab plane, with a harmonic mean of 5.46. Within the layers the mass runs from 2.64 mₑ along a to 6.54 along b, with a harmonic mean of 3.77. Their density-of-states mass, that of one band with both spins which would hold as many carriers as all their valleys do, is 5.21 mₑ. At the edge's own wavevector, the next band of its spin lies 5.39 eV higher. Among the states within 0.1 eV of the edge, that vertical distance falls to about 4.53 eV. The other spin's edge lies about 3.50 eV higher.", "The gap of these bands, 0.16 eV, is well under HSE06's, 0.56, so their edges may be other states than the real ones, or have other shapes.", "The real crystal may be a metal, without these band edges.", "The remaining notes are on the crystal's structure and ground state.", "A distortion to a lower symmetry strains the crystal by up to 1.2% and shifts atoms by up to 0.07 Å, which is averaged out in the structure that is given."], "on_the_method": {"known_error": "We have no test on magnets or on bands as narrow as its electrons' and holes', whose masses depend strongly on the functional and the U, and whose real carriers often hop as small polarons."}}, "run_times": {"this_property": ["r²SCAN+U+rVV10 single point with band energies, 6 runs (18 atoms, 108 k-points, spin-polarised): from 44 s (bands at 2 k-points) to 2.3 min (bands at 320 k-points) on 16 vCPUs, summing to 7.8 min.", "BoltzTraP2, band interpolation and Boltzmann transport (18 atoms, 8 bands, 514 irreducible k-points): 7 s on 4 vCPUs (AMD EPYC).", "Together these used 2.1 vCPU-hours."]}}